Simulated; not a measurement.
{"material": "amorphous As₃₅Sb₁₂Te₅₃", "nominal_atomic_percent": {"As": 35.0, "Sb": 12.0, "Te": 53.0}, "how_its_cells_were_made": "A learned potential (a NEP) cooled 6 melts of about 100 atoms (starting temperature 1200 K) at 0.7 K/ps, under 0.3 GPa, and another, PET-MAD, annealed them. VASP, in r²SCAN+rVV10 without spin, then relaxed each glass's atoms and volume at 0 K. The melts were cooled under a load, which was chosen to bring six trial glasses near their measured densities. So fast a quench leaves more disorder than a real glass has, and the composition may really crystallise or unmix.", "cell": "Number 1 of 6. One cell's values scatter about the glass's.", "atoms_in_the_cell": {"As": 34, "Sb": 12, "Te": 52}, "structure": {"method": "A learned potential's quench, last relaxed in r²SCAN+rVV10 by our DFT code.", "cubic_cell_side_angstrom": 14.63, "positions_angstrom": {"As": [[10.26, 4.67, 10.88], [5.49, 1.88, 8.81], [12.72, 1.77, 6.23], [5.22, 14.31, 5.69], [2.05, 12.53, 11.49], [3.25, 12.12, 3.59], [1.66, 12.88, 13.94], [3.97, 2.45, 10.69], [11.43, 5.46, 12.96], [13.15, 5.1, 2.07], [6.45, 7.8, 7.44], [6.31, 13.7, 3.53], [6.92, 7.36, 13.05], [1.9, 7.56, 12.19], [0.92, 7.39, 9.84], [8.76, 7.44, 0.19], [8.79, 1.71, 2.66], [3.51, 9.53, 7.36], [0.81, 4.16, 11.26], [5.99, 2.98, 4.31], [11.35, 4.25, 3.53], [8.41, 0.03, 4.43], [13.21, 12.62, 8.3], [0.06, 3.25, 2.78], [14.21, 6.71, 3.74], [12.52, 4.22, 5.74], [10.48, 7.76, 13.0], [11.11, 11.27, 8.77], [2.64, 5.27, 12.64], [13.86, 6.08, 11.1], [4.97, 8.61, 9.24], [7.95, 9.82, 0.29], [7.0, 1.4, 5.95], [2.17, 10.49, 14.5]], "Sb": [[12.96, 13.62, 11.34], [11.79, 10.06, 4.39], [4.52, 5.1, 10.68], [5.18, 8.0, 3.74], [11.0, 7.27, 7.54], [13.66, 13.15, 2.62], [8.5, 7.71, 4.32], [8.77, 14.55, 10.69], [0.21, 10.5, 8.36], [7.2, 5.34, 8.22], [11.23, 1.58, 14.37], [1.59, 10.1, 4.5]], "Te": [[5.95, 11.79, 12.35], [12.1, 8.92, 9.59], [13.51, 7.87, 6.09], [0.08, 7.08, 14.13], [4.55, 6.52, 6.12], [10.38, 11.8, 11.25], [6.95, 10.15, 9.96], [2.68, 11.92, 8.06], [4.67, 13.61, 14.34], [1.7, 0.63, 7.9], [10.54, 12.17, 2.66], [6.94, 4.78, 12.55], [3.8, 9.81, 12.45], [1.74, 13.91, 2.41], [1.62, 1.88, 14.34], [3.79, 3.52, 5.67], [11.42, 1.64, 3.06], [12.36, 4.91, 9.23], [2.18, 5.4, 8.75], [2.43, 7.88, 2.95], [9.7, 14.02, 8.02], [14.07, 3.29, 13.48], [4.29, 11.05, 1.39], [12.67, 12.89, 5.74], [12.57, 8.91, 14.25], [7.88, 2.58, 9.71], [10.32, 2.04, 7.35], [11.25, 1.42, 11.41], [5.06, 1.22, 2.56], [8.76, 0.24, 0.47], [8.85, 5.04, 5.94], [10.29, 11.18, 0.09], [14.12, 2.27, 8.42], [0.46, 4.53, 5.08], [7.52, 10.22, 2.79], [5.83, 3.36, 0.11], [9.47, 9.55, 6.3], [13.46, 12.85, 14.15], [0.04, 10.81, 11.21], [6.26, 12.57, 7.39], [5.96, 5.63, 2.04], [4.94, 7.41, 0.1], [0.99, 0.27, 11.11], [9.91, 4.1, 0.01], [5.59, 14.07, 9.89], [5.57, 1.24, 12.49], [8.9, 6.79, 10.02], [5.3, 10.35, 5.57], [10.82, 7.78, 2.72], [1.99, 1.37, 5.21], [2.35, 3.79, 1.63], [14.26, 10.38, 2.45]]}}, "density": {"method": "The volume that VASP's r²SCAN+rVV10 gave after the learned potential's quench.", "known_error": "It was about 4% under the measured density in 32 chalcogenide glasses and films.", "g_per_cm3": 5.64}, "thermal_conductivity": {"method": "Calculated by the harmonic theory of Allen and Feldman, in r²SCAN+rVV10 without spin, by our plane-wave PAW DFT code. That relaxed the cell's atoms again at its volume, to 0.003 eV/Å, and found its force constants by perturbation theory, at 300 eV and Γ. They were interpolated to 4×4×4 wavevectors. The long-ranged forces of the Born charges are left out in this cell, and the levels there are smeared by 0.05 eV. A mode's diffusivity sums its couplings to the others by the heat flux, and we gave that sum's delta function a Gaussian's standard deviation of 0.31 meV, which is four spacings of the lower half of the modes. The modes have Bose–Einstein statistics, and the structure is frozen at every temperature. Anharmonicity, the long free paths of sound waves, any electrons' heat and a film's interfaces are left out.", "known_error": "It usually reads low, and it failed its check on changes. For about 35 chalcogenide glasses and films at room temperature, it gave a median of about 0.75 of the measured value, and 0.6 to 1.15 for eight in ten. Most bulk selenides read about 0.7, as did Ge₂Sb₂Te₅, the best-measured film, while one laboratory's films and two Te-rich glasses mostly read high. It followed the changes among bulk Ge–Ga–Se glasses, but among like tellurides it did worse than assuming none. Other temperatures are unchecked, and many such glasses soften or crystallise below 600 K.", "at_300_k_w_per_m_k": 0.155, "along_x_y_and_z_at_300_k_w_per_m_k": [0.152, 0.161, 0.153], "by_temperature_w_per_m_k": {"100 K": 0.146, "150 K": 0.152, "200 K": 0.154, "250 K": 0.155, "300 K": 0.155, "400 K": 0.156, "500 K": 0.156, "600 K": 0.156}, "notes_on_the_results": {"cautions": ["Its response to a field was very uneven, or off by over 10% by the program's estimate, so it was run again without the field."]}}, "run_times": ["r²SCAN+rVV10 relaxation, perturbation theory with a field and Allen–Feldman sums in our DFT code (98 atoms): 1,184 s on 16 vCPUs (AMD EPYC).", "r²SCAN+rVV10 relaxation, perturbation theory and Allen–Feldman sums in our DFT code (98 atoms): 1,000 s on 16 vCPUs (AMD EPYC)."]}